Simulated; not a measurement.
{"formula": "AcMn2I8", "space_group": "C2/m", "property": "Bader charges", "method": {"name": "r²SCAN+U+rVV10 (U = 1.7 eV on Mn), with Bader's analysis of the density", "program": "our DFT code", "known_error": "In our tests on over 100 crystals, our DFT code's and VASP's mean charges of an element differed by 0.01 e in the median, and by about 0.3 e at most, in perchlorates, where our DFT code's match a calculation with all the electrons."}, "notes": ["Sites are numbered by element in the order of the structure's list, and are given only where an element's atoms differ by 0.05 e or more.", "A Bader charge is not an oxidation state: in a salt it's usually smaller, and in an alloy it also counts how the atoms share the space.", "Our own script averages the atoms' charges, and gives any maximum of the density on a bond between two like atoms of a non-metal or metalloid to those atoms.", "The values leave out spin–orbit coupling.", "The remaining notes are on the crystal's structure and ground state.", "In our tests on five chlorides and bromides, the gap in r²SCAN with a U was up to 1.5 eV too narrow.", "With spin–orbit coupling a gap in r²SCAN+U+rVV10 is usually too narrow, so it needn't be nearer the real one than the gap without.", "r²SCAN+U+rVV10 can choose the wrong magnetic order, or give one to a crystal that really has none."], "caution": "The crystal's structure or ground state is in some doubt; see the notes after the results.", "values": {"mean_charges_e": {"Mn": 1.15, "Ac": 2.05, "I": -0.54}, "charges_of_unlike_sites_e": {"I1": -0.62, "I2": -0.31, "I3": -0.63}, "mean_basin_volumes_Å3": {"Mn": 16.3, "Ac": 27.2, "I": 54.1}}, "structure": {"cell": {"a": 12.505, "b": 11.651, "c": 7.117, "beta": 99.54}, "sites": [["Mn", "4i", 0.2304, 0, 0.6694], ["Ac", "2a", 0, 0, 0], ["I", "4i", 0.232, 0, 0.2891], ["I", "4i", 0.4465, 0, 0.7768], ["I", "8j", 0.1195, 0.1872, 0.7629]], "relaxed_in": "r²SCAN+U+rVV10 (U = 1.7 eV on Mn)", "starting_structure": "a calculated one from the Alexandria database"}, "ground_state": {"method": "r²SCAN+U+rVV10", "program": "our DFT code", "energy_above_hull_meV_per_atom": 156, "magnetic_order": "antiferromagnetic"}, "notes_on_the_results": {"notes": ["The basins leave out 4% of the cell, where the density is under 0.001 electrons per bohr³.", "The remaining notes are on the crystal's structure and ground state.", "The ground state's band edges weren't searched for again with spin–orbit coupling, so its gap with that may be too wide."]}, "run_times": {"this_property": ["Our DFT code, r²SCAN+U+rVV10 single point with Bader charges (22 atoms, 48 k-points, spin-polarised): 2.9 min on 16 vCPUs (Intel Xeon)."]}}